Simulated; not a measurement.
{"formula": "ThRh", "space_group": "Cmcm", "property": "Bader charges", "method": {"name": "r²SCAN, with Bader's analysis of the density", "program": "our DFT code", "known_error": "In our tests on over 100 crystals, our DFT code's and VASP's mean charges of an element differed by 0.01 e in the median, and by about 0.3 e at most, in perchlorates, where our DFT code's match a calculation with all the electrons."}, "notes": ["A Bader charge is not an oxidation state: in a salt it's usually smaller, and in an alloy it also counts how the atoms share the space.", "Our own script averages the atoms' charges, and gives any maximum of the density on a bond between two like atoms of a non-metal or metalloid to those atoms.", "Electrons between the atoms, as in an electride, count as an atom's unless the density has a maximum there.", "The values leave out spin–orbit coupling."], "caution": "The crystal's structure or ground state is in some doubt; see the notes after the results.", "structure": {"cell": {"a": 3.89, "b": 11.587, "c": 4.117}, "sites": [["Th", "4c", 0, 0.1353, 0.25], ["Rh", "4c", 0, 0.4013, 0.25]], "relaxed_in": "r²SCAN", "starting_structure": "a calculated one from the Materials Project"}, "values": {"mean_charges_e": {"Th": 1.53, "Rh": -1.53}, "mean_basin_volumes_Å3": {"Th": 22.6, "Rh": 23.8}}, "ground_state": {"method": "r²SCAN", "program": "our DFT code", "energy_above_hull_meV_per_atom": 0, "magnetic_order": "none"}, "notes_on_the_results": {"notes": ["The remaining notes are on the crystal's structure and ground state.", "Learned potentials relaxed some other structures of this formula and put them higher, and DFT didn't calculate them, so one may still be lower."]}, "run_times": {"this_property": ["Our DFT code, r²SCAN single point with Bader charges (4 atoms, 2,112 k-points): 23 s on 4 vCPUs (AMD EPYC)."]}}